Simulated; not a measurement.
{"formula": "Ti2TaPd9", "space_group": "P4/mmm", "property": "relaxed structure and formation energy", "method": {"name": "r²SCAN", "program": "dft", "known_error": "On alloys and other crystals with few anions or none in our tests, it missed measured formation enthalpies by 0.05 eV per atom and volumes by 1.5% on average. Its competing phases and elements may have used any of our builds. Put on one zero, their energies agreed within 0.13 meV per atom in nine of ten, but about one magnetic run in fifty ended in another state."}, "notes": ["A learned potential took the relaxation's first steps, and DFT finished it. No distortion of lower symmetry was looked for, except any that an order of spins or orbitals brings, so the crystal may be unstable against one.", "The values with spin–orbit coupling rest on a further run, with no atom moved and the spins started along c. All the others leave it out.", "The hull is built from a list of measured and predicted phases of these elements, in the same method. Most of those were relaxed by a learned potential and then loosely by DFT, which in a few left the potential's cell as it was.", "In our tests the cohesive energies of 22 transition metals missed by 0.4 eV per atom on average, and a compound carries its elements' errors in proportion.", "The states at the Fermi level are averaged over about 0.1 eV.", "A label such as Pd1 counts that element's sites, in the structure's order.", "The formation energy is relative to ω-Ti (lower in r²SCAN than its usual form), bcc Ta and fcc Pd (ferromagnetic in r²SCAN, unlike the real metal; the moments lower that metal by about 10 meV per Pd atom).", "Our list of phases has no other structure of this formula, so none was compared.", "r²SCAN can give a metal moments that are too large, or that the real one lacks, and can choose the wrong order."], "values": {"formation_energy_eV_per_atom": -0.548, "energy_above_hull_meV_per_atom": 51, "cohesive_energy_eV_per_atom": 5.07, "band_gap_eV": 0.0, "states_at_fermi_level_per_eV_per_atom": 0.64, "unenhanced_sommerfeld_coefficient_mJ_per_K2_per_mol_of_atoms": 1.51, "density_g_per_cm3": 11.41, "volume_Å3_per_atom": 14.97, "magnetic_order": "antiferromagnetic", "kind_of_order_is_decided_in_this_method": true, "net_moment_μB_per_formula_unit": 0.0, "formation_energy_with_spin_orbit_eV_per_atom": -0.548, "band_gap_with_spin_orbit_eV": 0.0, "states_at_fermi_level_with_spin_orbit_per_eV_per_atom": 0.67, "dimensions_of_bonding": 3, "is_polar": false, "nearest_neighbours_Å": {"Ti–Pd": 2.72, "Pd–Pd": 2.76, "Ta–Pd": 2.76}, "neighbours": {"Ti": "12 Pd (4 at 2.72, 4 at 2.77 and 4 at 2.82 Å) [cuboctahedron]", "Ta": "12 Pd (8 at 2.76 and 4 at 2.77 Å) [cuboctahedron]", "Pd1": "8 Pd at 2.76 Å and 4 Ta at 2.77 Å [cuboctahedron]", "Pd2": "4 Ti at 2.72 Å and 8 Pd (4 at 2.77 and 4 at 2.78 Å) [cuboctahedron]", "Pd3": "8 Pd (4 at 2.77 and 4 at 2.78 Å) and 4 Ti at 2.77 Å [cuboctahedron]", "Pd4": "2 Ta at 2.76 Å, 8 Pd (2 at 2.76 and 6 at 2.77 Å) and 2 Ti at 2.82 Å [cuboctahedron]"}, "shortest_distances_of_other_pairs_Å": {"Ti–Ti": 3.78, "Ta–Ta": 3.91, "Ti–Ta": 3.97}, "lowest_mixture_of_other_formulas": [{"formula": "TiPd3", "space_group": "P6_3/mmc", "share_of_atoms": 0.667, "formation_energy_eV_per_atom": -0.658, "structure_is_from": "the Materials Project"}, {"formula": "TaPd3", "space_group": "I4/mmm", "share_of_atoms": 0.333, "formation_energy_eV_per_atom": -0.481, "structure_is_from": "the Materials Project"}], "energy_above_that_mixture_meV_per_atom": 51}, "structure": {"cell": {"a": 3.915, "c": 11.722}, "sites": [["Ti", "2g", 0, 0, 0.339], ["Ta", "1a", 0, 0, 0], ["Pd", "1c", 0.5, 0.5, 0], ["Pd", "2e", 0, 0.5, 0.5], ["Pd", "2h", 0.5, 0.5, 0.3321], ["Pd", "4i", 0, 0.5, 0.1655]], "relaxed_in": "r²SCAN", "before_relaxation": {"source": "a calculated one from the Alexandria database", "space_group": "P4/mmm", "cell": {"a": 3.946, "c": 11.836}, "sites": [["Ti", "2g", 0, 0, 0.3385], ["Ta", "1a", 0, 0, 0], ["Pd", "1c", 0.5, 0.5, 0], ["Pd", "2e", 0, 0.5, 0.5], ["Pd", "2h", 0.5, 0.5, 0.3326], ["Pd", "4i", 0, 0.5, 0.1659]]}}, "run_times": {"relaxation_and_ground_state": ["The learned potential PET-MAD, first guess at the structure, which DFT may not use (12 atoms): 15 s on 4 vCPUs (AMD EPYC).", "r²SCAN single point, 4 runs (12 atoms): from 11 s (256 k-points, light settings) to 33 s (256 k-points, spin-polarised, light settings) on 4 vCPUs (AMD EPYC), summing to 77 s.", "r²SCAN single point, 14 runs (spin-polarised): from 11 s (24 atoms, 128 k-points, light settings) to 2.2 min (48 atoms, 128 k-points, light settings) on 16 vCPUs, summing to 6.2 min.", "r²SCAN relaxation (12 atoms, 196 k-points, spin-polarised, 4 steps): 15 s on 16 vCPUs (AMD EPYC).", "r²SCAN single point with band energies (24 atoms, 243 k-points, bands at 65 k-points, spin-polarised): 52 s on 16 vCPUs (AMD EPYC).", "r²SCAN single point with density of states (24 atoms, 64 k-points, 512-point k-mesh for the density of states, spin-polarised): 34 s on 16 vCPUs (AMD EPYC).", "r²SCAN+SOC single point with density of states (24 atoms, 64 k-points, 512-point k-mesh for the density of states): 1.7 min on 16 vCPUs (AMD EPYC).", "Together these used 2.7 vCPU-hours."]}}